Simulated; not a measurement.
{"formula": "Fe4CoIr", "space_group": "C2/m", "property": "plasma frequency and Fermi velocity", "method": {"name": "r²SCAN", "program": "The DFT code and BoltzTraP2 26.3.1", "known_error": "In our tests on 28 metals, its plasma frequencies missed the measured ones by 13% in the median and were mostly too high, most of all in the magnets Fe and FeSn, at 1.7 and 2.6 times the measured."}, "notes": ["BoltzTraP2 interpolated the bands from 774 irreducible k-points. The sums over the Fermi surface are at 300 K, without spin–orbit coupling. The plasma frequency is Drude's, unscreened. All electrons are taken to have one mean free path λ, which isn't calculated. Correlations that make electrons heavier are left out.", "These are the figures of the magnetic order that is given, and can change much with that order.", "The remaining notes are on the crystal's structure and ground state.", "r²SCAN puts the magnetic metals Cr, Fe and Co too low in energy beside many of their compounds, so one that has been made can seem unstable, most of all where that element is among its competing phases.", "The magnetic orders were compared without spin–orbit coupling, which is strong on Ir, and can change which is lowest.", "r²SCAN can give a metal moments that are too large, or that the real one lacks, and can choose the wrong order."], "structure": {"cell": {"a": 9.274, "b": 2.893, "c": 5.783, "beta": 107.93}, "sites": [["Fe", "4i", 0.3311, 0, 0.6755], ["Fe", "4i", 0.3339, 0, 0.1578], ["Co", "2a", 0, 0, 0], ["Ir", "2c", 0, 0, 0.5]], "relaxed_in": "r²SCAN", "starting_structure": "a calculated one from the Alexandria database"}, "values": {"plasma_frequency_eV": 5.5, "rms_fermi_velocity_1e5_m_per_s": 5.45, "resistivity_times_mean_free_path_1e-16_ohm_m2": 10.9, "lowest_plasma_frequency_eV": 5.42, "highest_plasma_frequency_eV": 5.62, "resistivity_times_mean_free_path_along_best_axis_1e-16_ohm_m2": 10.2, "resistivity_times_mean_free_path_along_worst_axis_1e-16_ohm_m2": 12.3, "spin_polarisation_of_current_percent": 48}, "ground_state": {"method": "r²SCAN", "program": "dft", "energy_above_hull_meV_per_atom": 13, "magnetic_order": "ferromagnetic"}, "notes_on_the_results": {"notes": ["The plasma frequency is 5.62 eV normal to the ab plane, 5.47 along a and 5.42 along b, with a root mean square of 5.50.", "The resistivity times λ is 10.2 × 10⁻¹⁶ Ω m² along b, 10.3 at 3° from c and 12.3 at 3° from the normal to the bc plane, with a harmonic mean of 10.9.", "The mean plasma frequency is 4.74 eV for the majority spin and 2.79 eV for the minority spin, which add in squares. In these sums the two spins have 0.13 and 0.35 states per eV and atom, with root-mean-square velocities of 9.01 and 3.24 × 10⁵ m/s. With one relaxation time, the current's spin polarisation is 48%, in favour of the majority spin."]}, "run_times": {"this_property": ["r²SCAN single point with band energies, 4 runs (6 atoms, 1,152 k-points, spin-polarised): from 19 s (bands at 262 k-points) to 24 s (bands at 320 k-points) on 16 vCPUs (AMD EPYC), summing to 86 s.", "BoltzTraP2, band interpolation and Boltzmann transport, 2 runs (6 atoms): 16 s (11 bands, 262 irreducible k-points) and 21 s (12 bands, 774 irreducible k-points) on 4 vCPUs (Intel Xeon).", "Together these used 25 vCPU-minutes."]}}